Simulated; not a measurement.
{"molecule": "IrClBr2", "what": "The cross section and rate for the ionisation of dibromochloroiridium by electrons, with its polarisability, in the gas", "formula": "Br2ClIr", "about": "Each species is calculated as one molecule in vacuum, in its lowest form found. Molecules are chosen to fill series, and some have never been made.", "series": ["The ions of MClBr2, in the gas", "The ions of IrClX2, in the gas", "The ions of IrClₙBr2, in the gas", "The ions of IrCl₃₋ₙBrₙ, in the gas", "The ions of IrClBrₙ, in the gas"], "method": {"structure": "The lowest form found of the neutral, a triplet, from starts that the learned potential OrbMol-v2 proposed. It was relaxed in ωB97X-D3(BJ), in PySCF.", "cross_section": "The binary-encounter-Bethe (BEB) model of Kim and Rudd (Phys. Rev. A 50, 3954), a formula with no fitted constant, on the binding and kinetic energies of Hartree–Fock orbitals from PySCF 2.15.1. Those are in def2-TZVP. The level with the largest share (75%) of the orbital that ωB97X-D3(BJ)'s ion lacks is moved to ωB97M-V's vertical ionisation energy, as is any that lies above that, and the others keep Hartree–Fock's energies, which are often too deep. The rates depend strongly on those levels, so they're rougher than the peak. It's the total over all the ions that a collision gives, but leaves out excitation followed by autoionisation. Orbitals of like energies are listed together. Atoms beyond Ne have that basis uncontracted, and SBKJC core potentials, after Huo and Kim (Chem. Phys. Lett. 319, 576). Ionisation from those cores is left out.", "on_G₀W₀'s_levels": "The same sum, on ωB97X-D3(BJ)'s orbitals in that basis, with their binding energies from PySCF's G₀W₀ (density-fitted, by analytic continuation), and with no level moved. Each estimates a band of the photoelectron spectrum, without spin–orbit coupling, though beyond about 20 eV a real band often breaks up into satellites. Levels that DFT puts deeper than 40 eV only keep DFT's energies, and are marked so. A level's make-up is Löwdin's, in the free atoms' orbitals. Each spin has levels of its own, which only roughly stand for the ion's multiplets.", "dipole_and_polarisability": "ωB97M-V without its VV10 term, in PySCF, with all electrons in x2c-TZVPPall and diffuse functions. The polarisability is the electronic part alone, from the dipole in small static fields."}, "checks_against_measurements": ["On 1 measured peak cross section of a transition metal's compound, BEB on Hartree–Fock's levels is off by 0.30 Å² (2.0%), but that is too few to judge. BEB on G₀W₀'s levels is off by 9.7%.", "The rates, and the cross sections away from the peak, aren't checked.", "On 23 measured first photoelectron bands of transition metals' compounds (mostly closed shells), G₀W₀ is off by a mean of 0.25 eV (2.6%) and at most 0.7 eV, which passes the limit of 5% that was set beforehand. Their deeper levels aren't checked.", "On 16 measured polarisabilities (of hydrides, halides, three metallocenes and OsO4), ωB97M-V is off by a mean of 0.31 Å³ (3.6%), which passes the limit of 6% that was set beforehand, as do its trends. It had no case like this one, so this counts as unchecked."], "vertical_ionisation_energy_eV": {"ωB97M-V": 9.52, "PBE0-D3(BJ)": 9.25, "r²SCAN-D4": 9.02, "B2GP-PLYP-D3(BJ)": 9.16, "CCSD(T)": 9.35}, "Hartree–Fock_orbitals_[binding_eV,kinetic_eV,electrons]": [[10.9, 34.8, 1, "moved to the ionisation energy"], [11.1, 32.4, 1], [11.3, 27.1, 2], [11.5, 31.7, 2], [11.8, 21.3, 1], [12.2, 18.4, 1], [12.7, 21.7, 1], [13.0, 33.4, 1], [13.3, 23.0, 5], [14.5, 24.9, 1], [14.9, 33.0, 1], [14.9, 43.2, 1], [15.5, 44.2, 1], [15.7, 52.2, 1], [16.4, 31.9, 1], [17.0, 33.8, 1], [17.1, 51.4, 1], [18.1, 49.4, 1], [28.6, 14.6, 4], [30.0, 15.6, 2], [67.8, 60.8, 3], [71.9, 60.2, 3], [115.9, 46.1, 1], [118.9, 45.6, 1]], "BEB_cross_section_Å²": {"10 eV": 0.0334, "12 eV": 0.358, "15 eV": 2.18, "20 eV": 5.9, "30 eV": 10.7, "50 eV": 14.4, "70 eV": 15.0, "100 eV": 14.4, "200 eV": 11.3, "500 eV": 6.56, "1000 eV": 3.96}, "its_peak": {"eV": 70, "Å²": 15.0}, "BEB_rate_coefficient_for_Maxwellian_electrons_m³_per_s": {"kT = 2 eV": {"value": 3.1e-16, "with_the_methods'_highest_and_lowest_ionisation_energies": [3.1e-16, 3.4e-16]}, "kT = 3 eV": {"value": 2.9e-15, "with_the_methods'_highest_and_lowest_ionisation_energies": [2.9e-15, 3e-15]}, "kT = 5 eV": {"value": 2e-14, "with_the_methods'_highest_and_lowest_ionisation_energies": [2e-14, 2.1e-14]}, "kT = 10 eV": {"value": 1.1e-13, "with_the_methods'_highest_and_lowest_ionisation_energies": [1.1e-13, 1.1e-13]}}, "on_G₀W₀'s_levels": {"G₀W₀_levels_[binding_eV,kinetic_eV,electrons,make-up]": [[9.2, 41.7, 1, "50% Br 4p, 46% Ir 5d"], [9.6, 48.1, 1, "75% Ir 5d"], [9.7, 39.2, 2, "57% Br 4p, 34% Ir 5d"], [10.0, 41.7, 1, "38% Br 4p, 37% Ir 5d"], [10.3, 48.6, 1, "73% Ir 5d"], [10.6, 20.3, 1, "88% Br 4p"], [11.1, 21.2, 1, "84% Br 4p"], [11.5, 19.5, 1, "77% Br 4p"], [11.8, 20.3, 1, "55% Br 4p, 41% Cl 3p"], [12.0, 33.1, 1, "48% Br 4p, 47% Ir 5d"], [12.2, 21.6, 1, "54% Br 4p, 41% Cl 3p"], [12.4, 21.5, 1, "52% Cl 3p, 44% Br 4p"], [12.4, 39.7, 1, "62% Ir 5d, 35% Br 4p"], [12.5, 22.3, 2, "60% Br 4p, 37% Cl 3p"], [12.5, 27.4, 1, "61% Cl 3p, 26% Ir 5d"], [13.4, 28.2, 1, "63% Br 4p, 26% Ir 5d"], [13.4, 28.8, 1, "35% Ir 5d, 33% Cl 3p"], [13.7, 39.5, 1, "59% Ir 5d, 30% Cl 3p"], [13.8, 31.6, 1, "55% Br 4p, 33% Ir 5d"], [14.6, 39.9, 1, "63% Ir 5d, 21% Br 4p"], [14.9, 30.5, 1, "42% Cl 3p, 26% Ir 5d"], [15.3, 32.1, 1, "42% Cl 3p, 30% Ir 5d"], [24.5, 14.9, 4, "87% Br 4s"], [25.5, 15.6, 2, "76% Cl 3s"], [60.8, 60.9, 2, "100% Ir 5p", "DFT's"], [61.9, 60.8, 3, "99% Ir 5p", "DFT's"], [63.4, 60.6, 1, "99% Ir 5p", "DFT's"], [105.0, 46.8, 2, "99% Ir 5s", "DFT's"]], "BEB_cross_section_Å²": {"10 eV": 0.106, "12 eV": 1.01, "15 eV": 3.77, "20 eV": 8.3, "30 eV": 13.8, "50 eV": 17.6, "70 eV": 18.1, "100 eV": 17.2, "200 eV": 13.2, "500 eV": 7.6, "1000 eV": 4.56}, "its_peak": {"eV": 66, "Å²": 18.1}, "BEB_rate_coefficient_for_Maxwellian_electrons_m³_per_s": {"kT = 2 eV": 6e-16, "kT = 3 eV": 4.8e-15, "kT = 5 eV": 3e-14, "kT = 10 eV": 1.4e-13}, "agreement": "Its first level, at 9.22 eV, is 2% below ωB97M-V's vertical ionisation energy without its spin–orbit shift. Its peak is 21% above that on Hartree–Fock's levels, and its rate at kT = 3 eV is 66% above theirs."}, "in_ωB97M-V": {"dipole_moment_D": 0.74, "mean_polarisability_Å³": 15.4}, "atoms_in_ωB97X-D3(BJ)_Å": "Ir 0.000 0.000 0.000; Cl -1.983 -0.708 0.578; Br 1.208 -0.147 1.963; Br 1.552 0.821 -1.502", "run_times": ["ωB97X-D3(BJ) relaxations of a neutral species, with its vibrations, and its single points in four functionals and with spin–orbit coupling, and its ions at that structure, its Hartree–Fock orbitals and its dipole in small fields, in PySCF (4 atoms): 2,615 s on 8 vCPUs (AMD EPYC).", "ωB97X-D3(BJ) single points of a neutral and its cation, with the neutral's Hartree–Fock orbitals and G0W0 levels, in PySCF (4 atoms): 211 s on 4 vCPUs (AMD EPYC)."]}